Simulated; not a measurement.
{"formula": "BP", "crystal": "BP", "space_group": "F-43m", "property": "how much a point defect lowers the lattice thermal conductivity", "of": {"defect": "Ga on B's site", "site": "4a (0, 0, 0)", "charge": 0, "unpaired_electrons": 0, "guest's_distance_from_that_site_in_r²SCAN_Å": 0.0, "masses_amu": {"Ga": 69.7, "B": 10.8}, "1e20_per_cm3_as_percent_of_the_atoms": 0.12}, "series": ["Defects on B's site in BP, at a charge of 0, as scatterers of heat", "Ga on B's site in BP, at each charge, as a scatterer of heat", "Ga on B's site in different crystals, at a charge of 0, as a scatterer of heat"], "method": {"programs": "VASP 6.6.1 for the forces, phono3py 4.13 for three-phonon scattering and the Boltzmann equation, FourPhonon 1.3 for four-phonon scattering, and our own scripts for the sum over the three lowest branches, isotope scattering (by Tamura's formula), relaxations, force constants and T-matrix", "steps": ["The defect's spin and starting structure were taken from a separate search of ours in VASP, among several structures. By that search's energies in r²SCAN, set against HSE06's band edges, this is its stable charge for Fermi levels from 0 to 1.96 eV above the valence-band top, in a gap of 1.96 eV.", "It was relaxed in r²SCAN in supercells of 64 and 216 sites, and from r²SCAN's structure in HSE06 and in PBEsol in 64, each at that method's own lattice constants. Since one k-point can distort a defect in the small supercell, r²SCAN relaxed it there with 4 symmetric ones, and the force that one alone then leaves was taken out of the other two methods' relaxations. Its distances and stretching constants are given for the large supercell in r²SCAN, and for the small one in the other two.", "In each of those, force constants were calculated for the guest and its first neighbours, and for any far-moved or spin-bearing atoms and their neighbours, by moves of ±0.02 Å, with symmetry used for equivalent atoms. In r²SCAN's small supercell that was done for the nearest 17 atoms, out to about the second neighbours, and every method takes the outer ones' part from there. HSE06 and PBEsol take the change from the small supercell to the large one from r²SCAN. Further out, to about 9 Å, the change in the force constants comes from the defect's strain and the pure crystal's third-order constants.", "Each phonon's rate of scattering is the T-matrix's, which holds to all orders for one defect in an endless crystal (after Mingo and others, 2010). It's averaged over the defect's orientations, multiplied by the concentration, and added to the phonon's other rates. A rate that is given for a frequency is a weighted mean over the phonons within about 12% of it, each scaled to it as the fourth power (or within about 20% and as the square, for the pure crystal's). So near a sharp resonance it can be far from the rate at that very frequency. Mass and bonds interfere, so their separate parts don't add up to the whole. A resonance here is a frequency at which one scattering channel's phase shift rises through an odd multiple of π/2, where that channel scatters as strongly as it can. It may be sharp or very broad, and is counted only if the shift goes on by at least 0.1π before it falls back. The shifts are found with the crystal's spectrum smoothed over about 0.2% of its highest frequency, so a resonance that needs a sharper feature of that spectrum, such as a flat band's edge, isn't counted. In 200 tests on coarser grids of frequencies and wavevectors, 96% gave the same result within 3%. In the others the lowest resonance moved by up to 60%, or was found on only one grid.", "The pure crystal was relaxed in each method, at 0 K and with no thermal expansion. HSE06's was relaxed in r²SCAN with the hybrid's change in the forces and stress added, as found in a supercell of 64 atoms.", "Its harmonic force constants come from moving each atom by ±0.02 Å, in r²SCAN in a supercell of 216 atoms. HSE06's and PBEsol's are those, plus the method's own difference from r²SCAN in 64 atoms. Each supercell has one k-point, away from Γ, and a cutoff of 420 eV. The dipoles' long-range part has VASP's Born charges in PBEsol, and the electronic permittivity in r²SCAN from our DFT code.", "Its third- and fourth-order constants were fitted to the forces in small, randomly shaken supercells, in r²SCAN and in PBEsol. HSE06 has no fit of its own. It takes r²SCAN's, with the third order multiplied by 1.04, the ratio of the two methods' cubic forces in one shaken supercell.", "The conductivity is the lattice's alone, with three-phonon, four-phonon and natural isotope scattering, and is a mean over directions unless one is named. Relaxation times were summed over a mesh of 29,791 wavevectors, except in the three lowest branches, which our own script summed over 6,000 distinct ones that crowd towards Γ. There the three- and four-phonon rates are interpolated, with the three-phonon ones near Γ calculated on meshes two and four times as fine. For longer waves than were calculated, both are taken to fall as the square of the frequency. What the full solution of the Boltzmann equation adds to the relaxation times' result was taken from a mesh of 9,261 wavevectors, and the tunnelling between branches was added."], "known_error": "This method missed our pass mark against measurements at 300 K. For 11 impurities that give few free carriers, r²SCAN's added thermal resistivity is typically off by a factor of 1.6, either way, where the mark was 1.5. The worst three are off by 2.5 to 3, and the conductivity itself typically by 22%. Of 21 pairs of their samples that differ clearly, 15 are in the right order. A twelfth impurity gave no result. The change in the force constants is cut off beyond the nearest atoms, in every method alike. Against r²SCAN's own forces for a frozen sound wave, on ten dopants, that put the bonds' part of the scattering off by about 10% in the middle of the acoustic band, and by a typical factor of 1.5 (2.7 at worst) at the lowest frequencies tested, either way. Against published calculations of 12 defects, r²SCAN's added resistivity is within 40% for nine. For three shallow dopants it's about two to four times smaller than theirs, which we haven't explained."}, "results": {"r²SCAN": {"mean_conductivity_at_300_K_W_per_m_K": {"pure": 452, "1e17 per cm³": 447, "1e18 per cm³": 416, "1e19 per cm³": 312, "1e20 per cm³": 156, "1e21 per cm³": 56.9}, "defects_per_cm3_that_lower_it_by": {"a tenth": 1.4e+18, "half": 3.5e+19}, "with_1e20_defects_per_cm3": {"fall_at_300_K_percent": 65, "added_thermal_resistivity_at_300_K_m_K_per_kW": 4.2, "conductivity_at_300_K_with_part_of_the_scattering_W_per_m_K": {"the change of mass alone": 165, "the change of the bonds alone": 298}, "other_conductivities_W_per_m_K": {"at 200 K": {"pure": 903, "with_defects": 251}, "at 400 K": {"pure": 297, "with_defects": 119}, "at 600 K": {"pure": 177, "with_defects": 84.1}, "with boundaries that limit free paths to 20 nm, at 300 K": {"pure": 34.1, "with_defects": 26.7}, "with boundaries that limit free paths to 100 nm, at 300 K": {"pure": 105, "with_defects": 58.1}, "with boundaries that limit free paths to 1000 nm, at 300 K": {"pure": 272, "with_defects": 95.5}}, "below_which_half_of_the_heat_is_carried_by_relaxation_times_at_300_K": {"frequency_THz": {"pure": 5.7}, "free_path_nm": {"pure": 540}}, "mean_scattering_rates_of_phonons_at_300_K_per_ns": {"1.5 THz": {"by_the_defects": 0.16, "by_their_mass_alone": 0.14, "by_their_bonds_alone": 0.017, "in_the_pure_crystal": 2.3}, "2 THz": {"by_the_defects": 0.6, "by_their_mass_alone": 0.49, "by_their_bonds_alone": 0.056, "in_the_pure_crystal": 4.8}, "3 THz": {"by_the_defects": 5.3, "by_their_mass_alone": 3.5, "by_their_bonds_alone": 0.3, "in_the_pure_crystal": 7.2}, "4 THz": {"by_the_defects": 64, "by_their_mass_alone": 20, "by_their_bonds_alone": 1.1, "in_the_pure_crystal": 6.8}, "6 THz": {"by_the_defects": 110, "by_their_mass_alone": 250, "by_their_bonds_alone": 13, "in_the_pure_crystal": 15}, "8 THz": {"by_the_defects": 100, "by_their_mass_alone": 85, "by_their_bonds_alone": 85, "in_the_pure_crystal": 36}}}, "lowest_resonance": {"frequency_THz": 4.9}, "the_guest's_neighbours": [{"to": "4 P", "distance_Å": 2.19, "stretching_constant_eV_per_Å2": 13.2}], "B's_neighbours_in_the_pure_crystal": [{"to": "4 P", "distance_Å": 1.96, "stretching_constant_eV_per_Å2": 9.3}], "principal_stiffnesses_against_moving_that_atom_alone_eV_per_Å2": {"Ga": [20.1, 20.1, 20.1], "B in the pure crystal": [19.9, 19.9, 19.9]}}, "HSE06": {"mean_conductivity_at_300_K_W_per_m_K": {"pure": 513, "1e17 per cm³": 508, "1e18 per cm³": 472, "1e19 per cm³": 349, "1e20 per cm³": 169, "1e21 per cm³": 61.3}, "defects_per_cm3_that_lower_it_by": {"a tenth": 1.3e+18, "half": 3.2e+19}, "with_1e20_defects_per_cm3": {"fall_at_300_K_percent": 67, "added_thermal_resistivity_at_300_K_m_K_per_kW": 4.0, "conductivity_at_300_K_with_part_of_the_scattering_W_per_m_K": {"the change of mass alone": 180, "the change of the bonds alone": 315}, "other_conductivities_W_per_m_K": {"at 200 K": {"pure": 1010, "with_defects": 270}, "at 400 K": {"pure": 339, "with_defects": 129}, "at 600 K": {"pure": 202, "with_defects": 92.2}, "with boundaries that limit free paths to 20 nm, at 300 K": {"pure": 35.3, "with_defects": 27.6}, "with boundaries that limit free paths to 100 nm, at 300 K": {"pure": 112, "with_defects": 60.9}, "with boundaries that limit free paths to 1000 nm, at 300 K": {"pure": 305, "with_defects": 101}}, "below_which_half_of_the_heat_is_carried_by_relaxation_times_at_300_K": {"frequency_THz": {"pure": 5.9}, "free_path_nm": {"pure": 550}}, "mean_scattering_rates_of_phonons_at_300_K_per_ns": {"1.5 THz": {"by_the_defects": 0.16, "by_their_mass_alone": 0.13, "by_their_bonds_alone": 0.02, "in_the_pure_crystal": 2.2}, "2 THz": {"by_the_defects": 0.61, "by_their_mass_alone": 0.47, "by_their_bonds_alone": 0.064, "in_the_pure_crystal": 4.2}, "3 THz": {"by_the_defects": 5.5, "by_their_mass_alone": 3.4, "by_their_bonds_alone": 0.35, "in_the_pure_crystal": 6.2}, "4 THz": {"by_the_defects": 73, "by_their_mass_alone": 19, "by_their_bonds_alone": 1.3, "in_the_pure_crystal": 6.6}, "6 THz": {"by_the_defects": 100, "by_their_mass_alone": 240, "by_their_bonds_alone": 16, "in_the_pure_crystal": 12}, "8 THz": {"by_the_defects": 100, "by_their_mass_alone": 85, "by_their_bonds_alone": 95, "in_the_pure_crystal": 32}}}, "lowest_resonance": {"frequency_THz": 4.8}, "the_guest's_neighbours": [{"to": "4 P", "distance_Å": 2.19, "stretching_constant_eV_per_Å2": 14.0}], "B's_neighbours_in_the_pure_crystal": [{"to": "4 P", "distance_Å": 1.96, "stretching_constant_eV_per_Å2": 10.1}], "principal_stiffnesses_against_moving_that_atom_alone_eV_per_Å2": {"Ga": [20.4, 20.4, 20.4], "B in the pure crystal": [21.0, 21.0, 21.0]}}, "PBEsol": {"mean_conductivity_at_300_K_W_per_m_K": {"pure": 475, "1e17 per cm³": 470, "1e18 per cm³": 437, "1e19 per cm³": 324, "1e20 per cm³": 160, "1e21 per cm³": 58.5}, "defects_per_cm3_that_lower_it_by": {"a tenth": 1.4e+18, "half": 3.3e+19}, "with_1e20_defects_per_cm3": {"fall_at_300_K_percent": 66, "added_thermal_resistivity_at_300_K_m_K_per_kW": 4.2, "conductivity_at_300_K_with_part_of_the_scattering_W_per_m_K": {"the change of mass alone": 169, "the change of the bonds alone": 297}, "other_conductivities_W_per_m_K": {"at 200 K": {"pure": 938, "with_defects": 257}, "at 400 K": {"pure": 314, "with_defects": 121}, "at 600 K": {"pure": 187, "with_defects": 85.8}, "with boundaries that limit free paths to 20 nm, at 300 K": {"pure": 33.5, "with_defects": 26.4}, "with boundaries that limit free paths to 100 nm, at 300 K": {"pure": 104, "with_defects": 57.8}, "with boundaries that limit free paths to 1000 nm, at 300 K": {"pure": 280, "with_defects": 96.0}}, "below_which_half_of_the_heat_is_carried_by_relaxation_times_at_300_K": {"frequency_THz": {"pure": 5.5}, "free_path_nm": {"pure": 600}}, "mean_scattering_rates_of_phonons_at_300_K_per_ns": {"1.5 THz": {"by_the_defects": 0.19, "by_their_mass_alone": 0.15, "by_their_bonds_alone": 0.022, "in_the_pure_crystal": 2.5}, "2 THz": {"by_the_defects": 0.72, "by_their_mass_alone": 0.55, "by_their_bonds_alone": 0.069, "in_the_pure_crystal": 4.5}, "3 THz": {"by_the_defects": 7.2, "by_their_mass_alone": 4.1, "by_their_bonds_alone": 0.38, "in_the_pure_crystal": 5.9}, "4 THz": {"by_the_defects": 140, "by_their_mass_alone": 26, "by_their_bonds_alone": 1.5, "in_the_pure_crystal": 6.4}, "6 THz": {"by_the_defects": 79, "by_their_mass_alone": 190, "by_their_bonds_alone": 29, "in_the_pure_crystal": 13}, "8 THz": {"by_the_defects": 96, "by_their_mass_alone": 74, "by_their_bonds_alone": 94, "in_the_pure_crystal": 41}}}, "lowest_resonance": {"frequency_THz": 4.6}, "the_guest's_neighbours": [{"to": "4 P", "distance_Å": 2.19, "stretching_constant_eV_per_Å2": 13.2}], "B's_neighbours_in_the_pure_crystal": [{"to": "4 P", "distance_Å": 1.96, "stretching_constant_eV_per_Å2": 9.5}], "principal_stiffnesses_against_moving_that_atom_alone_eV_per_Å2": {"Ga": [19.1, 19.1, 19.1], "B in the pure crystal": [19.6, 19.6, 19.6]}}}, "agreement": "At 300 K, 1e20 of these defects per cm³ lower the mean conductivity by 65% in r²SCAN, 67% in HSE06 and 66% in PBEsol. So the methods agree closely on the added resistivity, whose largest value is 1.06 times the smallest. Beside that of the B that it replaces, the guest's mean stiffness is 1% higher in r²SCAN, 3% lower in HSE06 and 3% lower in PBEsol. In every method the change of mass alone scatters more than that of the bonds. The lowest resonance is at 4.9 THz in r²SCAN, 4.8 THz in HSE06 and 4.6 THz in PBEsol.", "structure": {"host": {"cell_in_Å": {"r²SCAN": {"a": 4.532}, "HSE06": {"a": 4.516}, "PBEsol": {"a": 4.521}}, "sites_in_r²SCAN": [["B", "4a", 0.0, 0.0, 0.0], ["P", "4c", 0.25, 0.25, 0.25]], "starting_structure": "a measured one from the Crystallography Open Database"}, "the_guest's_place_in_r²SCAN_as_fractions_of_the_cell": [0.0, 0.0, 0.0], "nearby_atoms_in_r²SCAN_in_Å_from_the_guest_with_x_along_a_and_y_in_the_plane_of_a_and_b": [["Ga", 0.0, 0.0, 0.0], ["P", 1.27, 1.27, 1.27], ["P", -1.27, 1.27, -1.27], ["P", 1.27, -1.27, -1.27], ["P", -1.27, -1.27, 1.27], ["B", 2.31, 2.31, 0.0], ["B", -2.31, -2.31, 0.01], ["B", -2.31, 0.01, -2.31], ["B", 0.0, 2.31, -2.31], ["B", 2.31, 0.01, 2.31], ["B", 0.0, -2.31, 2.31], ["B", 2.31, -2.31, -0.01], ["B", 0.01, -2.31, -2.31], ["B", 2.31, 0.0, -2.31], ["B", -2.31, 2.31, -0.01], ["B", -2.31, 0.0, 2.31], ["B", 0.01, 2.31, 2.31]]}, "notes": {"on all the methods": ["These values are for this defect alone, spread at random, with no clusters or precipitates. The higher concentrations may be far more than the crystal can dissolve.", "Spin–orbit coupling is left out.", "In r²SCAN, the added resistivity at 1e20 per cm³ changes by 0.25% without the finest mesh of wavevectors, by relaxation times, and by 0.46% if the second neighbours' own force constants come from the strain alone.", "The pure crystal's own force constants and scattering rates were calculated once beforehand, in 77 core-hours, which the runs below leave out."]}, "run_times": ["r²SCAN relaxation in VASP (64 atoms): 229 s on 32 vCPUs (AMD EPYC).", "r²SCAN relaxation in VASP, 2 runs (64 to 216 atoms): 86 to 1,196 s each on 16 vCPUs (AMD EPYC).", "r²SCAN force constants in VASP, 3 runs (64 to 216 atoms): 305 to 1,421 s each on 16 vCPUs (AMD EPYC, Intel Xeon).", "the change in the force constants, and the supercell's stability, 4 runs: 1 to 2 s each on 4 vCPUs (AMD EPYC, Intel Xeon).", "the T-matrix, and the Boltzmann equation in phono3py, 3 runs: 280 to 426 s each on 16 vCPUs (AMD EPYC, Intel Xeon).", "the scattering's phase shifts, for any resonances, 3 runs: 73 to 76 s each on 16 vCPUs (AMD EPYC, Intel Xeon).", "HSE06 relaxation in VASP (64 atoms): 168 s on 16 vCPUs (AMD EPYC).", "HSE06 force constants in VASP (64 atoms): 706 s on 16 vCPUs (AMD EPYC).", "PBEsol relaxation in VASP (64 atoms): 42 s on 16 vCPUs (AMD EPYC).", "PBEsol force constants in VASP (64 atoms): 111 s on 16 vCPUs (AMD EPYC)."]}